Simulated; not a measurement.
{"subject": "A step of wet etching: the Si–O bond of Si(OSiH₃)(OH)₂–OSiH₃, attacked in water by F⁻, with 3 further water molecules", "context": "The cluster is a free molecule that stands for one site of SiO₂, with no lattice to hold it. The etchant is met in ammonium fluoride and buffered HF. Clusters and etchants are crossed systematically, so this needn't be a workable etch, and one step's rate isn't a film's etch rate.", "cluster_smiles": "O[Si:1](O)(O[SiH3])[O:2][SiH3]", "etchant_smiles": "[F-:3]", "numbered_atoms": "1 is the centre, 2 leaves it, and 3 or an atom like it attacks. Protons on N, O, S and halogens are free to move, so the names are of the starting forms.", "total_charge": -1, "method": {"search": "A learned potential (OrbMol-v2), with a correction for the solvent that we fitted to DFT, searched at random for the complexes, intermediates and saddles, with protons passing directly or by way of the other molecules. It kept only paths on which the named etchant breaks the named bond, though a water may bind the centre too, and which leave the cluster's other bonds whole. So an attack by another of the molecules, on another bond or on a capping group may be faster. Most of that search ran on a quicker network that we taught to copy the potential, which then refined the lowest. All structures are closed shells, so no path by way of radicals, or of the solid's own electrons and holes, was searched.", "structures_and_vibrations": "B3LYP-D4 in PySCF, in a C-PCM continuum of water with SMD's radii (but at least 2 Å for metals), then converged the lowest candidates, followed each saddle downhill to both its ends by relaxations in short steps, and gave the vibrations, by differences of its forces. Its basis is def2-SVP on H to F, and def2-TZVP on heavier atoms without the main groups' f functions, with diffuse functions on N, chalcogens and halogens. Every structure, vibration and energy here is from DFT or beyond. ", "energies": "Final energies are single points by PySCF, in the def2-TZVPD basis with density fitting, in SMD's continuum of water at 25 °C, with SMD18's radii for Br and I and at least 2 Å for each metal. Elements past Kr have def2's scalar-relativistic core potentials, and there is no other relativity, no spin–orbit coupling and no counterpoise correction. The second continuum is C-PCM, with 1.2 times the van der Waals radii (1.32 Å for H, and at least 2.4 Å for metals) and no surface tensions. The values in a vacuum are on the same structures. There most ions with two or more negative charges don't bind their last electrons, which only the basis holds in. CCSD(T) is a composite estimate of its basis limit in a vacuum, with ωB97M-V's solvation energy added: Hartree–Fock in quadruple zeta, MP2's correlation extrapolated from triple and quadruple zeta (both by PySCF), and Psi4's DLPNO-CCSD(T) less its local MP2 in triple zeta, with its normal cut-offs, but for a tight one on pairs and looser ones on triples. The bases are jun-cc-pV(n+d)Z for H, B to F and Al to Cl, cc-pwCVnZ for the d block, and aug-cc-pwCVnZ less its highest diffuse shell for the heavier p block, with core potentials from Cu on. The d block's outer cores and the heavier p block's d shells are correlated, and other cores are frozen. On 14 small reactions of ours, the local approximation was 0.014 eV (0.6% of their mean size) from canonical CCSD(T) on average, and at most 0.04 eV (3%), and bound every complex a little too weakly.", "charges_and_bond_orders": "Charges, Wiberg's bond orders (both in intrinsic atomic orbitals) and frontier levels are ωB97M-V's in SMD. Atoms are numbered by their lines in that point's own structure, and angles are in degrees.", "free_energies": "A free energy adds to each method's energy the zero-point and thermal terms of a rigid rotor and harmonic oscillator, with Grimme's free-rotor entropy for soft modes, at 1 mol/L. Each state is the lowest arrangement that was found for it, with no symmetry number or entropy of conformers, so values are for one bond. Changes of conformer and of hydrogen bonds, the moves of protons away from an intermediate's centre or within the reactants' and products' complexes, and a metal's uptake of water are all taken to be fast.", "barriers_and_rates": "The barrier is the largest rise in free energy along the path, from the separate reactants, their complex, or any intermediate that is reached before that rise's top. B3LYP-D4, with estimated thermal terms, judges which minima off the path are so reached. But where such a minimum seemed deep enough to raise the barrier, and its way in lay within about 30 kJ/mol of that top, ωB97M-V at 25 °C settles it for all methods. Every method's barrier is along the path that is lowest by ωB97M-V, which needn't be its own lowest. Rates are Eyring's, with no tunnelling or recrossing. The continuum is that of pure water at 25 °C at every temperature, which is a rough stand-in for a hot or concentrated bath, and its own entropy is counted in the energy. Bringing molecules together costs a gas's entropy here, so a barrier from the separate reactants probably grows too fast with temperature, by roughly 15 kJ/mol in 100 K, and these rates give no reliable activation energy."}, "known_errors": "These calculations missed their check against measurements, in every method. On 31 measured rates of molecules in water, ωB97M-V's barriers are 13 kJ/mol (17%) off on average, which is over a hundredfold in rate. It orders 49 of 53 clearly different pairs of molecules' rates rightly, but its differences are about as far off as the measured ones are large. Against 19 etch rates of Si, Ge and their compounds, each taken as one site's barrier, it's 27 kJ/mol (30%) off, and orders only 16 of 21 clear pairs rightly, so it doesn't predict selectivities. Its 22 activation energies are 30 kJ/mol (51%) too low on average. No molecule tested an oxidation, fluoride's attack on Si, or any bond of Si or Ge but Si–O, and nothing tested HfO₂, ZrO₂, a low-k film or any III–V compound but AlN. For Si–O bonds, ωB97M-V's barriers are 13 kJ/mol (19%) too high on average for four methylsiloxanes with H₃O⁺ and OH⁻, but 30 (30%) too low against six etch rates of silica. In our own tests, three new searches in place of the one, with an earlier and less thorough way of following them up, moved 102 barriers by 4 kJ/mol (6%) on average, 13 of them by over 10, and by at most 26. Converging and vibrating the structures again in a triple-zeta basis on every atom moved 21 smaller cases' barriers by 1.2 kJ/mol (1.4%) on average, and by at most 4. The forces leave out the grid's response. Adding it, on a finer grid, moved 34 structures' free energies by 0.3 kJ/mol on average (0.4% of a typical barrier), and by at most 3.", "separate_reactants": {"about": "The zero of every level is the cluster alone at 1 mol/L, and the etchant together with its waters at 1 mol/L, each in the continuum.", "cluster": {"centre": "Si2", "centre's_charge": 1.96, "centre's_neighbours": [{"atoms": "Si2–O6", "group": "O(Si), which leaves", "length_ang": 1.619, "bond_order": 0.73, "charge": -1.02, "hydrogen_bonds_accepted": 0}, {"atoms": "Si2–O1", "group": "OH", "length_ang": 1.633, "bond_order": 0.76, "charge": -0.91, "hydrogen_bonds_accepted": 0, "angle_from_the_leaving_atom": 105}, {"atoms": "Si2–O3", "group": "OH", "length_ang": 1.636, "bond_order": 0.75, "charge": -0.91, "hydrogen_bonds_accepted": 0, "angle_from_the_leaving_atom": 112}, {"atoms": "Si2–O4", "group": "O(Si)", "length_ang": 1.619, "bond_order": 0.72, "charge": -1.02, "hydrogen_bonds_accepted": 0, "angle_from_the_leaving_atom": 111}], "highest_filled_eV": -11.099, "lowest_empty_eV": 0.637, "imaginary_modes_counted_as_real_per_cm": ["16i"]}, "etchant_with_its_waters": {"molecules": "F⁻ + 3 H₂O", "highest_filled_eV": -11.043, "imaginary_modes_counted_as_real_per_cm": ["44i"]}}, "mechanism": "associative: the centre takes a new group, and the bond breaks afterwards", "lowest_path_found": [{"point": "the reactants' complex", "molecules": "Si₃H₈O₄ + F⁻ + 3 H₂O", "free_energy_at_25_C_kJ_per_mol": {"ωB97M-V": 19.5, "PBE0-D3(BJ)": 14.5, "r²SCAN-D4": 8.6, "LC-ωPBE-D3(BJ)": 24.7, "CCSD(T)": 24.8, "ωB97M-V in C-PCM": 12.3}, "energy_without_thermal_terms_by_ωB97M-V_kJ_per_mol": -61.5, "centre": "Si2", "centre's_charge": 1.93, "centre's_neighbours": [{"atoms": "Si2–O6", "group": "O(Si), which leaves", "length_ang": 1.648, "bond_order": 0.68, "charge": -1.02, "hydrogen_bonds_accepted": 1}, {"atoms": "Si2–O1", "group": "OH", "length_ang": 1.626, "bond_order": 0.78, "charge": -0.94, "hydrogen_bonds_accepted": 0, "angle_from_the_leaving_atom": 109}, {"atoms": "Si2–O3", "group": "OH", "length_ang": 1.619, "bond_order": 0.8, "charge": -0.95, "hydrogen_bonds_accepted": 0, "angle_from_the_leaving_atom": 109}, {"atoms": "Si2–O4", "group": "O(Si)", "length_ang": 1.626, "bond_order": 0.72, "charge": -1.02, "hydrogen_bonds_accepted": 0, "angle_from_the_leaving_atom": 108}]}, {"point": "saddle 1", "what": "Between the two ends of its descents, Si2–F8 forms.", "unstable_mode_per_cm": "136i", "that_mode_mostly_changes": ["Si2–F8"], "free_energy_at_25_C_kJ_per_mol": {"ωB97M-V": 34.0, "PBE0-D3(BJ)": 43.5, "r²SCAN-D4": 29.6, "LC-ωPBE-D3(BJ)": 47.0, "CCSD(T)": 42.5, "ωB97M-V in C-PCM": 34.0}, "energy_without_thermal_terms_by_ωB97M-V_kJ_per_mol": -49.0, "centre": "Si2", "centre's_charge": 1.89, "centre's_neighbours": [{"atoms": "Si2–O6", "group": "O(Si), which leaves", "length_ang": 1.65, "bond_order": 0.68, "charge": -1.02, "hydrogen_bonds_accepted": 0}, {"atoms": "Si2–O1", "group": "OH", "length_ang": 1.658, "bond_order": 0.72, "charge": -0.92, "hydrogen_bonds_accepted": 0, "angle_from_the_leaving_atom": 117}, {"atoms": "Si2–O3", "group": "OH", "length_ang": 1.641, "bond_order": 0.76, "charge": -0.92, "hydrogen_bonds_accepted": 0, "angle_from_the_leaving_atom": 118}, {"atoms": "Si2–O4", "group": "O(Si)", "length_ang": 1.68, "bond_order": 0.62, "charge": -1.04, "hydrogen_bonds_accepted": 0, "angle_from_the_leaving_atom": 98}, {"atoms": "Si2–F8", "group": "F", "length_ang": 2.177, "bond_order": 0.22, "charge": -0.64, "hydrogen_bonds_accepted": 2, "angle_from_the_leaving_atom": 82}]}, {"point": "intermediate 1", "what": "an adduct", "molecules": "Si₃H₈O₄F⁻ + 3 H₂O", "free_energy_at_25_C_kJ_per_mol": {"ωB97M-V": 26.6, "PBE0-D3(BJ)": 32.8, "r²SCAN-D4": 22.8, "LC-ωPBE-D3(BJ)": 36.6, "CCSD(T)": 30.1, "ωB97M-V in C-PCM": 22.3}, "energy_without_thermal_terms_by_ωB97M-V_kJ_per_mol": -63.4, "centre": "Si2", "centre's_charge": 1.89, "centre's_neighbours": [{"atoms": "Si2–O6", "group": "O(Si), which leaves", "length_ang": 1.674, "bond_order": 0.65, "charge": -1.01, "hydrogen_bonds_accepted": 0}, {"atoms": "Si2–O1", "group": "OH", "length_ang": 1.686, "bond_order": 0.68, "charge": -0.89, "hydrogen_bonds_accepted": 1, "angle_from_the_leaving_atom": 121}, {"atoms": "Si2–O3", "group": "OH", "length_ang": 1.689, "bond_order": 0.67, "charge": -0.89, "hydrogen_bonds_accepted": 1, "angle_from_the_leaving_atom": 119}, {"atoms": "Si2–O4", "group": "O(Si)", "length_ang": 1.761, "bond_order": 0.53, "charge": -1.02, "hydrogen_bonds_accepted": 1, "angle_from_the_leaving_atom": 91}, {"atoms": "Si2–F8", "group": "F", "length_ang": 1.74, "bond_order": 0.47, "charge": -0.65, "hydrogen_bonds_accepted": 0, "angle_from_the_leaving_atom": 90}]}, {"point": "saddle 2", "what": "Between the two ends of its descents, Si2–O6 breaks.", "unstable_mode_per_cm": "113i", "that_mode_mostly_changes": ["Si2–O6"], "free_energy_at_25_C_kJ_per_mol": {"ωB97M-V": 66.3, "PBE0-D3(BJ)": 67.0, "r²SCAN-D4": 54.9, "LC-ωPBE-D3(BJ)": 78.0, "CCSD(T)": 72.0, "ωB97M-V in C-PCM": 56.3}, "energy_without_thermal_terms_by_ωB97M-V_kJ_per_mol": -15.6, "centre": "Si2", "centre's_charge": 1.94, "centre's_neighbours": [{"atoms": "Si2–O6", "group": "O(Si), which leaves", "length_ang": 2.429, "bond_order": 0.18, "charge": -1.03, "hydrogen_bonds_accepted": 2}, {"atoms": "Si2–O1", "group": "OH", "length_ang": 1.63, "bond_order": 0.78, "charge": -0.93, "hydrogen_bonds_accepted": 0, "angle_from_the_leaving_atom": 84}, {"atoms": "Si2–O3", "group": "OH", "length_ang": 1.634, "bond_order": 0.77, "charge": -0.92, "hydrogen_bonds_accepted": 0, "angle_from_the_leaving_atom": 83}, {"atoms": "Si2–O4", "group": "O(Si)", "length_ang": 1.635, "bond_order": 0.69, "charge": -1.01, "hydrogen_bonds_accepted": 0, "angle_from_the_leaving_atom": 80}, {"atoms": "Si2–F8", "group": "F", "length_ang": 1.652, "bond_order": 0.55, "charge": -0.62, "hydrogen_bonds_accepted": 0, "angle_from_the_leaving_atom": 178}], "other_imaginary_modes_counted_as_real_per_cm": ["1i"]}, {"point": "the products' complex", "molecules": "Si₂H₄O₃F⁻ + SiH₄O + 3 H₂O", "free_energy_at_25_C_kJ_per_mol": {"ωB97M-V": 35.8, "PBE0-D3(BJ)": 30.3, "r²SCAN-D4": 22.9, "LC-ωPBE-D3(BJ)": 43.5, "CCSD(T)": 39.2, "ωB97M-V in C-PCM": 31.7}, "energy_without_thermal_terms_by_ωB97M-V_kJ_per_mol": -46.5, "centre": "Si2", "centre's_charge": 1.93, "centre's_neighbours": [{"atoms": "Si2–O6", "group": "OH(Si), which leaves", "length_ang": 3.531, "bond_order": 0, "charge": -0.93, "hydrogen_bonds_accepted": 1}, {"atoms": "Si2–O1", "group": "OH", "length_ang": 1.639, "bond_order": 0.74, "charge": -0.95, "hydrogen_bonds_accepted": 0}, {"atoms": "Si2–O3", "group": "O", "length_ang": 1.578, "bond_order": 0.97, "charge": -1.08, "hydrogen_bonds_accepted": 2}, {"atoms": "Si2–O4", "group": "O(Si)", "length_ang": 1.644, "bond_order": 0.68, "charge": -1.03, "hydrogen_bonds_accepted": 0}, {"atoms": "Si2–F8", "group": "F", "length_ang": 1.627, "bond_order": 0.59, "charge": -0.6, "hydrogen_bonds_accepted": 0}]}], "barrier": {"at_25_C_kJ_per_mol": {"ωB97M-V": 66.3, "PBE0-D3(BJ)": 67.0, "r²SCAN-D4": 54.9, "LC-ωPBE-D3(BJ)": 78.0, "CCSD(T)": 72.0, "ωB97M-V in C-PCM": 56.3}, "range_over_the_methods_kJ_per_mol": 23.1, "that_range_as_percent_of_ωB97M-V's_barrier": 35, "by_ωB97M-V_it_runs": "from the separate reactants to saddle 2", "its_parts_by_ωB97M-V_kJ_per_mol": {"energy_in_a_vacuum": -106.9, "the_continuum": 91.3, "zero_point_energy": 16.2, "thermal_enthalpy": -8.2, "minus_T_times_entropy": 73.9}, "the_same_rise_by_the_structures'_B3LYP-D4_kJ_per_mol": 75.7}, "rates": [{"celsius": 25, "barrier_by_ωB97M-V_kJ_per_mol": 66.3, "log10_of_the_rate_per_second_with_1_mol_per_L_of_etchant": {"ωB97M-V": 1.2, "PBE0-D3(BJ)": 1.1, "r²SCAN-D4": 3.2, "LC-ωPBE-D3(BJ)": -0.9, "CCSD(T)": 0.2, "ωB97M-V in C-PCM": 2.9}, "log10_of_the_dilute_rate_constant_from_the_separate_reactants_by_ωB97M-V_L_per_mol_s": 1.2}, {"celsius": 80, "barrier_by_ωB97M-V_kJ_per_mol": 78.9, "log10_of_the_rate_per_second_with_1_mol_per_L_of_etchant": {"ωB97M-V": 1.2, "PBE0-D3(BJ)": 1.1, "r²SCAN-D4": 2.9, "LC-ωPBE-D3(BJ)": -0.5, "CCSD(T)": 0.4, "ωB97M-V in C-PCM": 2.7}}], "net_reaction": {"about": "That bond's reaction with the neutral reagent, between separate molecules in the continuum with no explicit water, each at 1 mol/L but for water, which is pure. Against eight measured equilibria, ωB97M-V's net reactions are 28 kJ/mol (109%) too favourable for the four in which HF replaces a borate's OH, and 6 (47%) off on average for the rest. Against the NBS tables (Wagman et al., J. Phys. Chem. Ref. Data 11, Suppl. 2, 1982), ωB97M-V in SMD hydrates a lone HF 14 kJ/mol (43%) too weakly, and a water 4 kJ/mol (16%) too strongly, which by itself makes the side with HF too high.", "smiles": "F + O[Si](O)(O[SiH3])O[SiH3] >> O[SiH3] + O[Si](O)(F)O[SiH3]", "free_energy_at_25_C_kJ_per_mol": {"ωB97M-V": -26.8, "PBE0-D3(BJ)": -24.6, "r²SCAN-D4": -29.7, "LC-ωPBE-D3(BJ)": -23.0, "CCSD(T)": -25.6, "ωB97M-V in C-PCM": -24.1}, "energy_without_thermal_terms_by_ωB97M-V_kJ_per_mol": -21.8}, "starts_in_the_search": 9362, "series": ["Si–OSiH₃, with OH or OSiH₃ on the centre, in which what changes is the number of OSiH₃ groups on the centre", "Si(OSiH₃)–OSiH₃, with OH or F on the centre, in which what changes is the number of F groups on the centre", "Si(OSiH₃)(OH)₂–OSiH₃ with each etchant"], "structures_ang": {"the separate cluster": ["O -2.441 0.734 0.450", "Si -0.810 0.674 0.385", "O -0.113 2.071 0.872", "O -0.294 0.429 -1.129", "Si 0.935 0.482 -2.228", "O -0.396 -0.566 1.340", "Si 0.429 -1.984 1.510", "H -2.897 1.464 0.005", "H -0.295 2.407 1.763", "H 0.892 1.777 -2.947", "H 2.237 0.339 -1.533", "H 0.745 -0.633 -3.183", "H 1.373 -1.848 2.644", "H 1.174 -2.278 0.263", "H -0.540 -3.069 1.789"], "the reactants' complex": ["O 1.585 -0.889 0.053", "Si 0.192 -0.471 0.781", "O 0.034 1.115 1.067", "O 0.154 -1.255 2.205", "Si -0.298 -1.192 3.788", "O -1.076 -0.990 -0.135", "Si -2.238 -2.166 -0.137", "F -0.076 2.727 -0.862", "O 1.911 0.142 -2.396", "O 2.429 2.716 -1.532", "O -0.818 0.820 -2.510", "H -1.123 0.150 -1.874", "H -0.016 1.778 0.300", "H -1.666 -0.632 3.906", "H -0.273 -2.573 4.321", "H 0.650 -0.344 4.550", "H -3.181 -1.852 -1.235", "H -2.953 -2.175 1.162", "H -1.621 -3.494 -0.368", "H 2.229 1.048 -2.167", "H 1.750 -0.540 -0.870", "H 1.465 2.804 -1.282", "H 2.577 3.379 -2.222", "H -0.597 1.603 -1.937", "H 0.959 0.292 -2.605"], "saddle 1": ["O 1.189 1.024 1.520", "Si 0.119 -0.156 1.061", "O 0.673 -1.525 0.346", "O -0.144 -0.807 2.587", "Si -1.398 -0.793 3.635", "O -1.427 0.323 0.741", "Si -2.210 1.386 -0.238", "F 0.482 0.765 -0.879", "O -0.167 -0.326 -3.190", "O 1.931 -1.857 -2.159", "O 3.011 0.707 -1.659", "H 1.474 1.577 0.779", "H 1.055 -1.509 -0.558", "H -0.948 -1.442 4.892", "H -1.839 0.591 3.950", "H -2.565 -1.548 3.108", "H -2.338 0.880 -1.624", "H -3.577 1.532 0.324", "H -1.565 2.721 -0.243", "H -1.074 -0.664 -3.145", "H -0.019 0.124 -2.318", "H 1.181 -1.499 -2.682", "H 2.514 -1.075 -2.050", "H 3.560 0.755 -0.862", "H 2.081 0.816 -1.336"], "intermediate 1": ["O -1.299 -0.774 -0.801", "Si -0.400 -0.318 0.552", "O 1.166 -0.906 0.777", "O 0.240 1.093 -0.286", "Si 0.305 2.643 0.247", "O -1.076 0.658 1.732", "Si -1.919 0.407 3.118", "F -1.030 -1.732 1.347", "O -0.079 -3.018 -2.047", "O 2.378 -1.637 -1.653", "O 1.346 0.712 -2.756", "H -1.232 -0.130 -1.520", "H 1.175 -1.739 1.272", "H 1.009 2.775 1.548", "H -1.035 3.273 0.363", "H 1.076 3.411 -0.767", "H -2.171 1.741 3.718", "H -3.225 -0.248 2.858", "H -1.150 -0.410 4.089", "H -0.618 -2.317 -1.623", "H 0.831 -2.654 -1.983", "H 2.115 -0.850 -2.181", "H 2.066 -1.398 -0.751", "H 0.910 0.876 -1.882", "H 0.617 0.542 -3.371"], "saddle 2": ["O -1.345 -1.605 0.388", "Si -1.599 -0.065 -0.078", "O -1.271 0.383 -1.614", "O -1.542 1.096 1.072", "Si -2.468 2.075 2.015", "O 0.806 0.137 0.197", "Si 1.351 1.285 1.199", "F -3.240 -0.162 -0.242", "O 1.283 -2.416 0.498", "O 1.404 -0.070 -2.277", "O 1.868 -2.778 -2.259", "H -0.425 -1.957 0.453", "H -0.345 0.338 -1.935", "H -3.324 2.948 1.174", "H -3.330 1.266 2.912", "H -1.555 2.911 2.827", "H 2.849 1.309 1.191", "H 0.958 1.074 2.622", "H 0.925 2.665 0.825", "H 1.500 -2.689 -0.420", "H 1.281 -1.415 0.445", "H 2.013 0.608 -2.604", "H 1.334 0.062 -1.270", "H 1.138 -3.194 -2.741", "H 1.731 -1.806 -2.378"], "the products' complex": ["O -1.559 0.279 -1.832", "Si -1.635 0.913 -0.323", "O -0.440 1.844 0.120", "O -1.881 -0.303 0.756", "Si -2.358 -1.875 0.853", "O 1.439 0.690 1.401", "Si 1.117 -0.613 2.354", "F -3.039 1.732 -0.362", "O 1.169 2.680 -1.821", "O 2.560 0.375 -1.150", "O 0.617 -1.298 -2.084", "H -0.770 -0.303 -1.999", "H 0.661 1.163 0.917", "H -3.790 -1.998 0.484", "H -1.549 -2.720 -0.059", "H -2.168 -2.327 2.250", "H 0.724 -1.802 1.553", "H 0.040 -0.328 3.336", "H 2.368 -0.935 3.085", "H 0.530 2.434 -1.087", "H 1.583 3.507 -1.533", "H 2.190 1.225 -1.491", "H 2.315 0.404 -0.199", "H 0.512 -2.006 -1.430", "H 1.364 -0.739 -1.741"]}, "run_times": ["search by a learned potential (OrbMol-v2) plus a model of solvation (25 atoms): 904 s on 32 vCPUs (AMD EPYC).", "convergence of saddles, with the descents to their ends, by B3LYP-D4 in C-PCM water, in PySCF, 2 runs (25 atoms): 576 to 764 s each on 8 vCPUs (AMD EPYC).", "relaxation of the lowest candidates by B3LYP-D4 in C-PCM water, in PySCF, 3 runs (25 atoms): 373 to 440 s each on 8 vCPUs (AMD EPYC).", "vibrations by B3LYP-D4 in C-PCM water, in PySCF, 6 runs (15 to 25 atoms): 145 to 1,065 s each on 16 vCPUs (AMD EPYC).", "search by a learned potential (OrbMol-v2) plus a model of solvation, 3 runs (10 to 15 atoms): 97 to 170 s each on 16 vCPUs (AMD EPYC, Intel Xeon).", "relaxation of the lowest candidates by B3LYP-D4 in C-PCM water, in PySCF, 5 runs (2 to 15 atoms): 12 to 315 s each on 4 vCPUs (AMD EPYC, Intel Xeon).", "vibrations by B3LYP-D4 in C-PCM water, in PySCF, 4 runs (2 to 11 atoms): 7 to 245 s each on 4 vCPUs (AMD EPYC, Intel Xeon).", "search by a learned potential (OrbMol-v2) plus a model of solvation, 2 runs (2 to 6 atoms): 11 to 18 s each on 4 vCPUs (AMD EPYC).", "def2-TZVPD single points in PySCF, in four functionals in SMD water, and in ωB97M-V also in C-PCM and a vacuum, 10 runs (2 to 25 atoms): 11 to 970 s each on 4 vCPUs (AMD EPYC, Intel Xeon)."]}